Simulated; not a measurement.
{"formula": "Gd2MnCrO6", "space_group": "P2_1/c", "property": "relaxed structure and formation energy", "method": {"name": "r²SCAN+U (U = 1.7 eV on Mn and 1 eV on Cr)", "program": "dft", "known_error": "On oxides and halides with a U in our tests, it missed measured formation enthalpies by 0.03 eV per atom and volumes by 1% on average. Its competing phases and elements may have used any of our builds. Put on one zero, their energies agreed within 0.13 meV per atom in nine of ten, but about one magnetic run in fifty ended in another state."}, "notes": ["The hull is built from a list of measured and predicted phases of these elements, in the same method. Most of those were relaxed by a learned potential and then loosely by DFT, which in a few left the potential's cell as it was.", "The energies of the metals with a U, and of O₂, F₂ and Cl₂, each have a shift that is fitted to measured formation enthalpies.", "A label such as O1 counts that element's sites, in the structure's order.", "The formation energy is relative to ferromagnetic hcp Gd, Mn's fitted energy, Cr's fitted energy and O₂'s fitted energy.", "Our list of phases has no other structure of this formula, so none was compared.", "In our tests on oxides, the gap in r²SCAN with a U missed measured ones by 0.5 eV on average, and was about as often too wide as too narrow.", "r²SCAN+U can choose the wrong magnetic order, or give one to a crystal that really has none."], "caution": "Some of these results are doubtful; see the notes after them.", "structure": {"cell": {"a": 5.377, "b": 5.688, "c": 9.143, "beta": 125.44}, "sites": [["Gd", "4e", 0.233, 0.0672, 0.7496], ["Cr", "2a", 0, 0, 0], ["Mn", "2d", 0.5, 0, 0.5], ["O", "4e", 0.1413, 0.2004, 0.4502], ["O", "4e", 0.2469, 0.6893, 0.4476], ["O", "4e", 0.3564, 0.0327, 0.2556]], "relaxed_in": "r²SCAN+U (U = 1.7 eV on Mn and 1 eV on Cr)", "before_relaxation": {"source": "a guess, made by putting other elements into a known structure and scaling its cell", "space_group": "P2_1/c", "cell": {"a": 5.376, "b": 5.689, "c": 9.344, "beta": 124.68}, "sites": [["Gd", "4e", 0.2293, 0.0657, 0.7479], ["Cr", "2a", 0, 0, 0], ["Mn", "2d", 0.5, 0, 0.5], ["O", "4e", 0.1568, 0.189, 0.4507], ["O", "4e", 0.2568, 0.7126, 0.4419], ["O", "4e", 0.3641, 0.0373, 0.2596]]}}, "values": {"formation_energy_eV_per_atom": -3.054, "energy_above_hull_meV_per_atom": 23, "band_gap_eV": 0.9, "gap_is_direct": false, "least_direct_gap_eV": 1.04, "density_g_per_cm3": 7.54, "volume_Å3_per_atom": 11.39, "magnetic_order": "ferrimagnetic", "kind_of_order_is_decided_in_this_method": true, "net_moment_μB_per_formula_unit": 7.0, "dimensions_of_bonding": 3, "is_polar": false, "nearest_neighbours_Å": {"Mn–O": 1.9, "Cr–O": 1.97, "Gd–O": 2.29}, "neighbours": {"Gd": "8 O at 2.29 to 2.64 Å [1 more O at 3.19 Å]", "Cr": "6 O (2 at 1.97, 2 at 1.99 and 2 at 2.02 Å) [CrO₆ octahedron]", "Mn": "6 O (2 at 1.90, 2 at 2.05 and 2 at 2.11 Å) [MnO₆ octahedron, uneven bonds]", "O1": "1 Cr at 2.02 Å, 1 Mn at 2.05 Å (Cr–O–Mn 148°) and 3 Gd (1 at 2.33, 1 at 2.53 and 1 at 2.60 Å)", "O2": "1 Cr at 1.97 Å, 1 Mn at 2.11 Å and 3 Gd (1 at 2.29, 1 at 2.54 and 1 at 2.64 Å)", "O3": "1 Mn at 1.90 Å, 1 Cr at 1.99 Å (Mn–O–Cr 146°) and 2 Gd at 2.31 and 2.36 Å"}, "shortest_distances_of_other_pairs_Å": {"Gd–Cr": 3.09, "Gd–Mn": 3.09, "Cr–Mn": 3.72, "Gd–Gd": 3.79}, "lowest_mixture_of_other_formulas": [{"formula": "GdCrO3", "space_group": "Pnma", "share_of_atoms": 0.5, "formation_energy_eV_per_atom": -3.168, "structure_is_from": "the Materials Project"}, {"formula": "GdMnO3", "space_group": "Pnma", "share_of_atoms": 0.5, "formation_energy_eV_per_atom": -2.985, "structure_is_from": "the Materials Project"}], "energy_above_that_mixture_meV_per_atom": 23}, "notes_on_the_results": {"notes": ["DFT reaches this structure both by itself and after a learned potential has taken the relaxation's first steps. No distortion of lower symmetry was looked for, except any that an order of spins or orbitals brings, so the crystal may be unstable against one.", "Through its 8 O, Gd shares faces with 1 Cr and 1 Mn, edges with 4 Gd, 2 Cr and 2 Mn, and corners with 6 Gd, 1 Cr and 1 Mn. Through its 6 O, Cr shares faces with 2 Gd, edges with 4 Gd, and corners with 2 Gd and 6 Mn. Through its 6 O, Mn shares faces with 2 Gd, edges with 4 Gd, and corners with 2 Gd and 6 Cr.", "Occupations of the d shells' natural orbitals, out of 1 for each spin, with U = 1 eV on Cr and 1.7 eV on Mn: Cr, majority 0.98 × 2, 0.97, 0.34, 0.31 and minority 0.24, 0.22, 0.11, 0.10, 0.09; Mn, majority 1.00, 0.99 × 2, 0.98, 0.46 and minority 0.24, 0.16, 0.09, 0.08, 0.06.", "The electrons with a U may settle in several states, and this is the lowest that a search found in this cell.", "The band gap is indirect, from the zone-boundary point k = (0.5, 0, 0) to the zone-boundary point k = (0.5, 0.5, −0.5). Both edges of the gap belong to the minority spin. The least direct gap within one spin lies at Γ. Here k is in the reciprocal axes of the conventional cell."]}, "run_times": {"relaxation_and_ground_state": ["The learned potential PET-OMat, first guess at the structure, which DFT may not use (20 atoms): 13 s on 4 vCPUs (AMD EPYC).", "r²SCAN+U single point, 10 runs (20 atoms, spin-polarised): from 18 s (24 k-points, light settings) to 51 s (36 k-points) on 4 vCPUs (Intel Xeon), summing to 6.7 min.", "r²SCAN+U single point, 54 runs (spin-polarised): from 10 s (20 atoms, 60 k-points, light settings) to 2.1 min (20 atoms, 180 k-points) on 16 vCPUs, summing to 27 min.", "r²SCAN+U search for the lowest filling of the orbitals, 3 runs (20 atoms, 12 k-points, spin-polarised, light settings): 26 s to 4.8 min each on 4 vCPUs (Intel Xeon), summing to 7.1 min.", "r²SCAN+U relaxation, 2 runs (20 atoms, spin-polarised): 25 s (72 k-points, 6 steps) and 33 s (90 k-points, 8 steps) on 16 vCPUs (Intel Xeon).", "r²SCAN+U single point with band energies, 3 runs (20 atoms, 180 k-points, spin-polarised): from 32 s (bands at 10 k-points) to 34 s (bands at 41 k-points) on 16 vCPUs (Intel Xeon), summing to 99 s.", "Together these used 8.8 vCPU-hours."]}}